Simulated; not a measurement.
{"formula": "ZrO2", "space_group": "Fm-3m", "property": "Seebeck coefficient against doping and temperature", "of": {"carriers": "electrons"}, "method": {"name": "Boltzmann equation at a constant relaxation time, on r²SCAN's bands with spin–orbit coupling", "program": "The DFT code and BoltzTraP2 26.3.1"}, "notes": ["BoltzTraP2 interpolated the bands from 232 k-points that symmetry leaves distinct, and misses further points near the edges by about 1 meV.", "Each mass is that of one parabolic band with as many electrons and the same conductivity or Seebeck coefficient.", "While one sign of carrier conducts, the coefficient depends on how the relaxation time changes with energy, and not on its length. The second set of values has scattering in proportion to the density of states, which in doped crystals missed measurements by more, nearly always falling short, and sometimes had the wrong sign.", "Doping only moves the Fermi level in the static crystal's bands, which is crude at 10²¹ per cm³. Phonon drag and polarons are left out, and whether the crystal can be so doped or so heated isn't calculated.", "The remaining notes are on the crystal's structure and ground state.", "A real form can lie above another if it is made at high pressure or temperature. DFT can also misrank two forms, as r²SCAN puts rutile above anatase, and hcp Co above bcc.", "The gap in r²SCAN is typically 20 to 30% too narrow, by our tests."], "caution": "Some of these results are doubtful; see the notes after them.", "values": {"net_doping_per_cm3": [1e+18, 1e+19, 1e+20, 1e+21], "seebeck_coefficient_microvolt_per_K": {"300 K": [-560, -363, -175, -54], "600 K": [-654, -457, -263, -111], "900 K": [-731, -533, -339, -177]}, "seebeck_coefficient_with_scattering_by_density_of_states_microvolt_per_K": {"300 K": [-509, -313, -132, -23], "600 K": [-595, -397, -204, -48], "900 K": [-650, -452, -257, -81]}, "conductivity_over_relaxation_time_1e18_per_ohm_m_s": {"300 K": [0.028, 0.28, 2.8, 22], "600 K": [0.025, 0.25, 2.5, 21], "900 K": [0.021, 0.21, 2.1, 18]}, "fermi_level_above_the_conduction_band_bottom_eV": {"300 K": [-0.1, -0.04, 0.03, 0.19], "600 K": [-0.27, -0.15, -0.02, 0.17], "900 K": [-0.46, -0.28, -0.1, 0.12]}, "conductivity_mass_in_electron_masses": {"300 K": [1.0, 1.0, 1.0, 1.3], "600 K": [1.1, 1.1, 1.1, 1.4], "900 K": [1.3, 1.3, 1.4, 1.6]}, "seebeck_mass_in_electron_masses": {"300 K": [1.7, 1.7, 1.7, 1.8], "600 K": [1.7, 1.7, 1.8, 2.0], "900 K": [2.1, 2.1, 2.1, 2.6]}, "highest_power_factor_over_relaxation_time_1e10_W_per_m_K2_s": {"300 K": 8.7, "600 K": 25, "900 K": 56}, "doping_at_that_power_factor_per_cm3": {"300 K": 1e+20, "600 K": 1e+21, "900 K": 1e+21}, "seebeck_coefficient_at_that_power_factor_microvolt_per_K": {"300 K": -148, "600 K": -111, "900 K": -177}, "gap_of_these_bands_eV": 3.89}, "structure": {"cell": {"a": 5.089}, "sites": [["Zr", "4a", 0, 0, 0], ["O", "8c", 0.25, 0.25, 0.25]], "relaxed_in": "r²SCAN", "starting_structure": "a measured one from the Crystallography Open Database"}, "ground_state": {"method": "r²SCAN", "program": "dft", "energy_above_hull_meV_per_atom": 56, "magnetic_order": "none"}, "notes_on_the_results": {"notes": ["The bands have a gap of 3.89 eV, against a gap of 3.89 eV without spin–orbit coupling.", "Within 0.3 eV of their bottom, the conduction bands have minima at Γ (one valley, shared by 2 bands).", "The highest power factor is sought among the dopings of 10¹⁷ to 10²¹ per cm³ that give the coefficient the carriers' own sign, and leave the Fermi level within 0.5 eV of the gap. At 600 and 900 K it is still rising at one of those limits.", "The remaining notes are on the crystal's structure and ground state.", "The crystal lies 56 meV per atom above another structure of this formula, a measured one (COD 2300296) in space group P2_1/c."], "on_the_method": {"known_error": "In our only tests with gaps over 1 eV in r²SCAN, on three oxides and TiCoSb, whose gaps reach 2.2 eV, it fell short of all 14 measured coefficients, typically by a third."}}, "run_times": {"this_property": ["r²SCAN+SOC single point with band energies, 3 runs (3 atoms, 7×7×7 k-mesh): from 3 s (bands at 56 k-points) to 7 s (bands at 118 k-points) on 4 vCPUs, summing to 14 s.", "BoltzTraP2, band interpolation and Boltzmann transport (3 atoms, 5 bands, 232 irreducible k-points): 10 s on 4 vCPUs (AMD EPYC).", "BoltzTraP2, band interpolation and search for valleys (3 atoms, 5 bands, 232 irreducible k-points): 6 s on 4 vCPUs (AMD EPYC).", "Together these used 2.0 vCPU-minutes."]}}